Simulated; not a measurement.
{"formula": "BaErCuSe3", "space_group": "Cmcm", "property": "orbital make-up of the electronic states", "method": {"name": "r²SCAN+rVV10, with Löwdin's projections of the states", "program": "our DFT code", "known_error": "In our tests on 61 crystals, our DFT code and VASP agreed within 0.05 eV on a centre and 1 point on a share nine times in ten, but another choice of orbitals often changes a share by 10 to 60% of itself, and typically moves a centre by 0.1 eV, or by 0.3 for an early metal's d and 0.7 for a metal's p."}, "notes": ["Our DFT code projects the states on free atoms' orbitals, made orthogonal by Löwdin's method, and our own script averages over energy, so counts and shares are approximate.", "A shell's centre is the mean energy of the middle 80% of its filled states, over all its element's atoms, and its marks are the means around their 10% and 90% points. Its count includes its share of the bonds, so a formally empty shell has one too.", "Energies are from the valence-band top, and states are counted down to −12 eV, or −17 for Ba 5p, Er 5d and Se 4p. A shell may have gaps between its marks, so its centre is a mean and needn't be a level. Weight in a distant band can pull a mark far out, and the centre too.", "The shares of the highest filled and the lowest empty state are means over any states that are degenerate with them. Those within 0.3 eV can differ, since a flatter band nearby can outweigh that state.", "The rest of the states lies in shells that aren't named, such as most elements' outer s, or in no orbital, as between the atoms. Most metals' empty p shells aren't projected on, so their neighbours' counts and shares take in part of that weight.", "The empty d shell of Ba is projected on for the shares, and not for the counts.", "The d shells of Ba and Er are wide enough to take in part of the neighbours' states, so their weight in the filled states can be too high.", "These states are calculated without spin–orbit coupling, which would split Ba 5p and Se 4p.", "The remaining notes are on the crystal's structure and ground state.", "Er is calculated as trivalent, with its 4f electrons held in the core, so their moment and levels are left out. Its PAW file is pslibrary's, regenerated with an added f projector that was set by agreement with VASP.", "r²SCAN+rVV10 puts Cu's and Ag's filled d levels too high, so such a compound's gap is typically 0.6 to 1.1 eV too narrow, and can close."], "values": {"filled_shells": {"Ba 5p": {"electrons_per_atom": 6.0, "centre_eV": -13.12, "lower_mark_eV": -13.9, "upper_mark_eV": -12.3}, "Er 5d": {"electrons_per_atom": 2.0, "centre_eV": null, "lower_mark_eV": null, "upper_mark_eV": -1.2}, "Cu 3d": {"electrons_per_atom": 9.8, "centre_eV": -1.91, "lower_mark_eV": -3.3, "upper_mark_eV": -0.7}, "Se 4p": {"electrons_per_atom": 5.0, "centre_eV": -2.82, "lower_mark_eV": -4.5, "upper_mark_eV": -0.9}}, "shares_within_0.3_eV_of_the_valence_band_top_percent": {"Se 4p": 59, "Cu 3d": 36, "Ba 5d": 2, "Er 5d": 2, "the rest": 2}, "shares_within_0.3_eV_of_the_conduction_band_bottom_percent": {"Er 5d": 44, "Ba 5d": 39, "Se 4p": 6, "Cu 3d": 5, "the rest": 6}, "shares_of_the_highest_filled_state_percent": {"Se 4p": 65, "Cu 3d": 33, "Ba 5d": 1, "the rest": 1}, "shares_of_the_lowest_empty_state_percent": {"Er 5d": 44, "Ba 5d": 39, "Cu 3d": 7, "Se 4p": 5, "the rest": 7}}, "structure": {"cell": {"a": 4.121, "b": 13.897, "c": 10.49}, "sites": [["Ba", "4c", 0, 0.2536, 0.25], ["Er", "4a", 0, 0, 0], ["Cu", "4c", 0, 0.5329, 0.25], ["Se", "4c", 0, 0.9325, 0.25], ["Se", "8f", 0, 0.366, 0.5594]], "relaxed_in": "r²SCAN+rVV10", "starting_structure": "a calculated one from the Open Quantum Materials Database"}, "ground_state": {"method": "r²SCAN+rVV10", "program": "our DFT code", "energy_above_hull_meV_per_atom": 0, "magnetic_order_without_4f_moments": "none"}, "notes_on_the_results": {"notes": ["Part of Er 5d lies far down, among the s bands, which pull its lower mark down to −12.3 eV, and can pull its centre too, which comes out at −3.85 eV, so neither is given as a value.", "The highest energy at which Ba 5p holds most of the states is −12.69 eV, with no empty range between that and the next filled states."]}, "run_times": {"this_property": ["Our DFT code, r²SCAN+rVV10 single point with density of states, 2 runs (12 atoms, 147 k-points, 1,176-point k-mesh for the density of states): 50 to 53 s each on 16 vCPUs (AMD EPYC).", "Of these, the runs added for the analysis of the shells (methods run: r²SCAN+rVV10) used 13 vCPU-minutes.", "Of these, the runs added for the analysis of the band edges (methods run: r²SCAN+rVV10) used 14 vCPU-minutes.", "A calculation may also rest on runs that weren't added for it."]}}